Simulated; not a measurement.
{"formula": "C21H21ClSn", "space_group": "R3", "property": "Bader charges", "method": {"name": "r²SCAN+rVV10, with Bader's analysis of the density", "program": "our DFT code", "known_error": "In our tests on over 100 crystals, our DFT code's and VASP's mean charges of an element differed by 0.01 e in the median, and by about 0.3 e at most, in perchlorates, where our DFT code's match a calculation with all the electrons."}, "notes": ["Sites are numbered by element in the order of the structure's list, and are given only where an element's atoms differ by 0.05 e or more.", "A Bader charge is not an oxidation state: in a salt it's usually smaller, and in an alloy it also counts how the atoms share the space.", "Our own script averages the atoms' charges, and gives any maximum of the density on a bond between two like atoms of a non-metal or metalloid to those atoms.", "The values leave out spin–orbit coupling.", "The remaining notes are on the crystal's structure and ground state.", "In a crystal of molecules, the gap in r²SCAN+rVV10 was typically 35 to 45% narrower than by G₀W₀ in our tests."], "values": {"mean_charges_e": {"Sn": 1.64, "C": -0.1, "H": 0.05, "Cl": -0.68}, "charges_of_unlike_sites_e": {"C1": -0.05, "C2": -0.06, "C3": -0.03, "C4": -0.04, "C5": -0.06, "C6": -0.38, "C7": -0.05}, "mean_basin_volumes_Å3": {"Sn": 17.3, "C": 11.7, "H": 7.0, "Cl": 35.1}}, "structure": {"cell": {"a": 16.713, "c": 5.742}, "sites": [["Sn", "3a", 0, 0, -0.0163], ["C", "9b", 0.0079, 0.516, 0.9001], ["C", "9b", 0.0136, 0.4539, 0.5268], ["C", "9b", 0.058, 0.8576, 0.9673], ["C", "9b", 0.0689, 0.8239, 0.1808], ["C", "9b", 0.0941, 0.5355, 0.4745], ["C", "9b", 0.1385, 0.1115, 0.9142], ["C", "9b", 0.14, 0.3632, 0.0742], ["H", "9b", 0.0125, 0.7962, 0.3057], ["H", "9b", 0.0824, 0.2054, 0.6408], ["H", "9b", 0.0796, 0.3485, 0.7346], ["H", "9b", 0.1503, 0.1044, 0.7304], ["H", "9b", 0.1388, 0.426, 0.115], ["H", "9b", 0.1574, 0.7989, 0.4003], ["H", "9b", 0.1852, 0.0994, 0.0219], ["Cl", "3a", 0, 0, 0.4071]], "relaxed_in": "r²SCAN+rVV10", "starting_structure": "a measured one from the Crystallography Open Database"}, "ground_state": {"method": "r²SCAN+rVV10", "program": "our DFT code", "energy_above_hull_meV_per_atom": 148, "magnetic_order": "none"}, "notes_on_the_results": {"notes": ["The basins leave out 4% of the cell, where the density is under 0.001 electrons per bohr³.", "The remaining notes are on the crystal's structure and ground state.", "Its volume ends 6% smaller than in the measured structure from which it began. The calculation leaves out thermal and zero-point expansion."]}, "run_times": {"this_property": ["Our DFT code, r²SCAN+rVV10 single point with Bader charges (44 atoms, 112 k-points): 24 s on 16 vCPUs (AMD EPYC)."]}}